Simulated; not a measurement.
{"formula": "MgRh6B5", "space_group": "C2/m", "property": "electric field gradients and quadrupole couplings", "method": {"name": "r²SCAN", "program": "dft", "known_error": "In our tests on 74 crystals, 83 quadrupole couplings of various elements lay typically 10% from the measured ones, and within 25% four times in five, though small ones can be far off."}, "notes": ["The gradients are for atoms at rest. Vzz is the tensor's principal value of largest size. A coupling is the size of eQVzz/h, for the isotope's tabulated quadrupole moment Q (Stone, IAEA, INDC(NDS)-0833, 2021). A site's number counts its element's sites in the structure's order."], "caution": "Some of these results are doubtful; see the notes after them.", "values": {"sites": {"Mg": {"Vzz_1e21_V_per_m2": 1.87, "asymmetry": 0.09, "isotope": "25Mg", "quadrupole_coupling_size_MHz": 9.0, "highest_NQR_line_MHz": 2.7}, "Rh1": {"Vzz_1e21_V_per_m2": -6.28, "asymmetry": 0.99}, "Rh2": {"Vzz_1e21_V_per_m2": -9.93, "asymmetry": 0.51}, "B1": {"Vzz_1e21_V_per_m2": 0.95, "asymmetry": 0.41, "Vzz_axis": "at 78° to its shortest bond (to Rh)", "isotope": "11B", "quadrupole_coupling_size_MHz": 0.929, "highest_NQR_line_MHz": 0.478}, "B2": {"Vzz_1e21_V_per_m2": -0.87, "asymmetry": 0.9, "Vzz_axis": "towards a neighbouring Rh", "isotope": "11B", "quadrupole_coupling_size_MHz": 0.854, "highest_NQR_line_MHz": 0.481}, "B3": {"Vzz_1e21_V_per_m2": 1.94, "asymmetry": 0.14, "Vzz_axis": "at 90° to its shortest bond (to B)", "isotope": "11B", "quadrupole_coupling_size_MHz": 1.9, "highest_NQR_line_MHz": 0.954}}}, "structure": {"cell": {"a": 6.366, "b": 8.542, "c": 5.793, "beta": 115.29}, "sites": [["Mg", "2a", 0, 0, 0], ["Rh", "4i", 0.3266, 0, 0.7364], ["Rh", "8j", 0.1449, 0.2873, 0.7487], ["B", "2d", 0, 0.5, 0.5], ["B", "4g", 0, 0.3013, 0], ["B", "4h", 0, 0.1045, 0.5]], "relaxed_in": "r²SCAN", "starting_structure": "a calculated one from the Alexandria database"}, "ground_state": {"method": "r²SCAN", "program": "dft", "energy_above_hull_meV_per_atom": 73, "magnetic_order": "none"}, "notes_on_the_results": {"notes": ["By Löwdin's projections, B1's p orbital along the axis of Vzz holds 0.77 electrons, and the two across it 0.86 each on average; B2's p orbital along the axis of Vzz holds 0.88 electrons, and the two across it 0.86 each on average; B3's p orbital along the axis of Vzz holds 0.67 electrons, and the two across it 0.89 each on average. These counts move charge from anions to cations, so they compare only between sites with like neighbours, and to about 0.03 electron. In our tests such counts followed large changes of a gradient, but not always those of about 10%.", "At Mg, Rh1 and Rh2, a coarser mesh of k-points may change the gradient by up to a quarter, or by 0.04 × 10²¹ V/m² where it is small.", "Where the asymmetry is near 1, Vzz's sign and axis say little."]}, "run_times": {"this_property": ["r²SCAN single point with electric field gradients, 2 runs (12 atoms): 17 s (672 k-points) and 29 s (1,440 k-points) on 16 vCPUs (Intel Xeon).", "r²SCAN single point (12 atoms, 672 k-points): 28 s on 16 vCPUs (Intel Xeon).", "Together these used 20 vCPU-minutes."]}}